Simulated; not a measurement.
{"formula": "KCuTiS3", "space_group": "P2_1/m", "property": "effective masses", "method": {"name": "r²SCAN without spin–orbit coupling or phonons, as the bare bands' conductivity masses, averaged over each edge's carriers at 300 K", "program": "The DFT code and BoltzTraP2 26.3.1"}, "notes": ["A carrier's mass is the harmonic mean over directions.", "The distance to the next band is the least at one k-point, among the states within 0.1 eV of the edge.", "Values are capped at 50 mₑ. A heavier mass is only rough, and the interpolation's noise can make it far too light.", "Coordinates of k are in the reciprocal axes of the conventional cell.", "The remaining notes are on the crystal's structure and ground state.", "r²SCAN puts Cu's and Ag's filled d levels too high, so such a compound's gap is typically 0.6 to 1.1 eV too narrow, and can close."], "caution": "Some of these results are doubtful; see the notes after them.", "values": {"electron_mass_mₑ": 1.3, "electron_masses_by_direction_mₑ": {"along b": 0.53, "at 4° from the normal to the bc plane": 3.0, "at 4° from c": 7.7}, "electron_density_of_states_mass_mₑ": 2.0, "effective_density_of_conduction_states_at_300_K_per_cm3": 7.1e+19, "conduction_bottom_at": "zone-boundary point k = (0, 0, 0.5)", "distance_to_the_next_conduction_band_eV": 0.06, "hole_mass_mₑ": 1.0, "hole_masses_by_direction_mₑ": {"along b": 0.48, "along [101]": 1.3, "at 6° from [10−1]": "over 50"}, "hole_density_of_states_mass_mₑ": 2.2, "effective_density_of_valence_states_at_300_K_per_cm3": 8.4e+19, "valence_top_at": "Γ", "distance_to_the_next_valence_band_eV": 0.25}, "structure": {"cell": {"a": 8.223, "b": 3.621, "c": 9.027, "beta": 112.39}, "sites": [["K", "2e", 0.2298, 0.25, 0.2571], ["Cu", "2e", 0.0823, 0.25, 0.6044], ["Ti", "2e", 0.686, 0.25, 0.1618], ["S", "2e", 0.1231, 0.25, 0.8649], ["S", "2e", 0.5291, 0.25, 0.8608], ["S", "2e", 0.7714, 0.25, 0.4451]], "relaxed_in": "r²SCAN", "starting_structure": "a calculated one from the Alexandria database"}, "ground_state": {"method": "r²SCAN", "program": "dft", "energy_above_hull_meV_per_atom": 0, "magnetic_order": "none"}, "notes_on_the_results": {"notes": ["Holes, whose edge lies at Γ: 0.48 mₑ along b, 1.32 along [101] and 150 at 6° from [10−1], with a harmonic mean of 1.05. Their density-of-states mass, with all bands and valleys, is 2.24 mₑ. At the edge's own wavevector, the next band lies 0.37 eV lower. Among the states within 0.1 eV of the edge, that vertical distance falls to about 0.25 eV.", "The gap of these bands, 0.28 eV, is well under HSE06's with spin–orbit coupling, 0.93, so their edges may be other states than the real ones, or have other shapes."], "on_the_method": {"known_error": "These bands' gap is far from HSE06's, which our tests don't cover, and a light band's mass can then be off by a factor of two or more."}}, "run_times": {"this_property": ["r²SCAN single point with band energies, 5 runs (12 atoms, 100 k-points): from 7 s (bands at 72 k-points) to 19 s (bands at 320 k-points) on 16 vCPUs, summing to 59 s.", "BoltzTraP2, band interpolation and Boltzmann transport (12 atoms, 4 bands, 462 irreducible k-points): 4 s on 4 vCPUs (AMD EPYC).", "Together these used 16 vCPU-minutes."]}}